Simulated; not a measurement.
{"formula": "K4Ge(P2S6)2", "space_group": "C2/c", "property": "an insulator's quasiparticle gap, as photoemission measures it", "method": {"name": "G₀W₀, starting from the crystal as relaxed in r²SCAN+rVV10", "program": "dft", "settings": {"start": "PBE"}, "as_run": ["G₀W₀ from PBE, by the DFT code, on the structure that r²SCAN+rVV10 relaxed in the DFT code, with the screening's full dependence on frequency and without spin–orbit coupling or phonons."], "by_quantity": ["band gap, least direct gap: G₀W₀ from PBE"], "in_general": "One step of many-body perturbation theory corrects a starting functional's band edges for screened exchange and correlation. Excitons, phonons and spin–orbit coupling, which usually lower absorption edges, are left out. Started from r²SCAN it averaged 0.1 eV above 24 simple solids' measured gaps, and started from HSE06 0.3, scattering by 0.2. From r²SCAN, shallow filled d levels left gaps too narrow, by 1.4 eV in CuCl and 0.5 in ZnO, probably partly because our basis is incomplete. The DFT code calculates the quasiparticle levels. Our own scripts extrapolate them in plane waves and k-points, interpolate the corrections onto the crystal's denser bands, and for heavy atoms may estimate spin–orbit coupling from its effect in r²SCAN.", "caveats": ["One step of GW depends on its start. From PBE it usually leaves gaps too narrow, most with shallow filled d levels, or where it more than doubles PBE's gap."]}, "notes": ["G₀W₀ from PBE, by the DFT code, on the structure that r²SCAN+rVV10 relaxed in the DFT code, with the screening's full dependence on frequency and without spin–orbit coupling or phonons."], "caution": "Some of these results are doubtful; see the notes after them.", "structure": {"cell": {"a": 11.992, "b": 7.764, "c": 23.176, "beta": 99.81}, "sites": [["K", "8f", 0.0972, 0.0883, 0.1857], ["K", "8f", 0.1845, 0.4766, 0.545], ["Ge", "4e", 0, 0.541, 0.25], ["P", "8f", 0.0963, 0.2844, 0.8748], ["P", "8f", 0.1494, 0.437, 0.3839], ["S", "8f", 0.0409, 0.2999, 0.4199], ["S", "8f", 0.0678, 0.323, 0.6789], ["S", "8f", 0.0789, 0.2067, 0.9532], ["S", "8f", 0.1444, 0.3748, 0.2918], ["S", "8f", 0.1915, 0.1484, 0.8289], ["S", "8f", 0.1906, 0.0686, 0.5777]], "relaxed_in": "r²SCAN+rVV10", "starting_structure": "a measured one from the Crystallography Open Database"}, "values": {"band_gap_by_G₀W₀_from_PBE_in_eV": 3.75, "least_direct_gap_by_G₀W₀_from_PBE_in_eV": 3.78, "excess_of_the_least_direct_gap_over_the_band_gap_by_G₀W₀_from_PBE_in_eV": 0.03}, "notes_on_the_results": {"notes": ["Band gap by G₀W₀: 3.75 eV, indirect, from the zone-boundary point k = (0.5, 0.5, −0.5) to Γ. The least direct gap is 3.78 eV, at Γ. Other k-points, in another valley or along a flat band, lie so near an edge in energy that whether the gap is direct is too close to tell. Taken at face value, the valence band is about as high at a point near k = (0.38, 0, −0.61) as at the zone-boundary point k = (0.5, 0.5, −0.5), and the conduction band is 0.02 eV higher at a point near k = (0, 0.33, 0) than at Γ. In r²SCAN+rVV10 the valence-band top is at a point near k = (0.38, 0, −0.61), where G₀W₀'s band is too near its own top to tell which is higher. Here k is in the reciprocal axes of the conventional cell.", "In PBE, G₀W₀'s two edge states lie 2.18 eV apart. With bare exact exchange in place of PBE's exchange and correlation they would lie 9.4 eV apart, so screening takes back 5.7 eV. The quasiparticles' weights Z are 0.75 at the top and 0.77 at the bottom.", "Convergence: 9 k-points, with the screening and the empty bands cut off at 100 eV, give an unconverged 3.78 eV. Extrapolating the mesh, from 3 and 9 points, changes that by −0.01 eV. Extrapolating the basis, by runs with harder PAW files and cutoffs of up to 220 eV on a coarser mesh, and by a remainder that is fitted to higher cutoffs in small cells, changes it by −0.03 eV. An edge lies between the mesh's points, where the correction is interpolated. The numerical error is about ±0.06 eV, mostly from the basis.", "Spin–orbit coupling changes r²SCAN's gap by under 0.02 eV."], "on_the_method": {"caveats": ["An edge lies between the mesh's points, where the correction is interpolated. The numerical error is about ±0.06 eV, mostly from the basis."], "uncertainty_of_the_calculation": {"band gap": "0.06 eV"}}}, "run_times": {"this_calculation": ["G₀W₀@PBE quasiparticle energies with their ground state, 3 runs (42 atoms): from 12 min (2 k-points, 2,556 bands, 100 eV screening cutoff) to 19 min (3 k-points, 2,556 bands, 100 eV screening cutoff) on 16 vCPUs, summing to 43 min.", "G₀W₀@PBE quasiparticle energies with their ground state, 3 runs (42 atoms): from 37 min (2 k-points, 5,259 bands, 165 eV screening cutoff) to 73 min (2 k-points, 8,020 bands, 220 eV screening cutoff) on 60 vCPUs, summing to 2.7 h.", "G₀W₀@PBE quasiparticle energies with their ground state, out of memory (42 atoms, 2 k-points, 260 eV screening cutoff): 3 s on 60 vCPUs (Intel Xeon).", "r²SCAN+rVV10 single point with band energies (42 atoms, 12 k-points, bands at 3 k-points): 11 s on 16 vCPUs (AMD EPYC).", "r²SCAN single point, 2 runs (42 atoms): 11 s (12 k-points) and 46 s (48 k-points) on 16 vCPUs.", "r²SCAN single point with band energies, 4 runs (42 atoms, 12 k-points): from 7 s (bands at 2 k-points) to 69 s (bands at 39 k-points) on 16 vCPUs, summing to 2.2 min.", "r²SCAN+SOC single point with band energies (42 atoms, 12 k-points, with a search for the band edges over many further k-points): 49 s on 16 vCPUs (AMD EPYC).", "Together these used 174 vCPU-hours."]}}